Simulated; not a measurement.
{"formula": "Tl2HgI2Br2", "space_group": "Ama2", "property": "electric field gradients and quadrupole couplings", "method": {"name": "r²SCAN+rVV10", "program": "dft", "known_error": "These runs use's own PAW data, which differ from the ground state's."}, "notes": ["The gradients are for atoms at rest. Vzz is the tensor's principal value of largest size. A coupling is the size of eQVzz/h, for the isotope's tabulated quadrupole moment Q (Stone, IAEA, INDC(NDS)-0833, 2021). A site's number counts its element's sites in the structure's order.", "Spin–orbit coupling is left out, which can move the gradients at and beside Tl, Hg and I. In our tests it moved some heavy elements' by next to nothing, and Bi's in Bi₂Se₃ by over half.", "We haven't compared a gradient at Tl1, Tl2 and Hg with measurement, so the known error doesn't cover it.", "The remaining notes are on the crystal's structure and ground state.", "Without spin–orbit coupling, the gap in r²SCAN+rVV10 of a halide of Tl or Pb is typically about 10% too narrow.", "With spin–orbit coupling a gap in r²SCAN+rVV10 is usually too narrow, so it needn't be nearer the real one than the gap without."], "structure": {"cell": {"a": 11.389, "b": 10.809, "c": 8.17}, "sites": [["Tl", "4a", 0, 0, 0], ["Tl", "4b", 0.25, 0.2177, 0.4558], ["Hg", "4b", 0.25, 0.2879, 0.9756], ["I", "8c", 0.0388, 0.3026, 0.1416], ["Br", "4b", 0.25, 0.0722, 0.803], ["Br", "4b", 0.25, 0.4628, 0.7387]], "relaxed_in": "r²SCAN+rVV10", "starting_structure": "a calculated one, made by putting other elements into a structure from the Materials Project or the Crystallography Open Database and relaxing it with the learned potential PET-OMat"}, "values": {"sites": {"Tl1": {"Vzz_1e21_V_per_m2": -6.0, "asymmetry": 0.07}, "Tl2": {"Vzz_1e21_V_per_m2": -5.25, "asymmetry": 0.25}, "Hg": {"Vzz_1e21_V_per_m2": -11.4, "asymmetry": 0.46, "Vzz_axis": "along a", "isotope": "201Hg", "quadrupole_coupling_size_MHz": 106, "highest_NQR_line_MHz": 55.0}, "I": {"Vzz_1e21_V_per_m2": 46.7, "asymmetry": 0.26, "isotope": "127I", "quadrupole_coupling_size_MHz": 777, "highest_NQR_line_MHz": 230}, "Br1": {"Vzz_1e21_V_per_m2": 19.7, "asymmetry": 0.27, "isotope": "79Br", "quadrupole_coupling_size_MHz": 147, "highest_NQR_line_MHz": 74.4}, "Br2": {"Vzz_1e21_V_per_m2": 18.9, "asymmetry": 0.38, "isotope": "79Br", "quadrupole_coupling_size_MHz": 141, "highest_NQR_line_MHz": 72.2}}}, "ground_state": {"method": "r²SCAN+rVV10", "program": "dft", "energy_above_hull_meV_per_atom": 18, "magnetic_order": "none"}, "run_times": {"this_property": ["r²SCAN+rVV10 single point with electric field gradients (14 atoms, 96 k-points): 62 s on 4 vCPUs (Intel Xeon)."]}}